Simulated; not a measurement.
{"material": "amorphous Si₈₅P₁₅ oxide", "nominal_atomic_percent": {"O": 67.48, "P": 4.88, "Si": 27.64}, "how_its_cells_were_made": "The learned potential PET-MAD-S 1.6 cooled 6 melts of about 100 atoms (starting temperature 4200 to 4500 K) at 92 to 99 K/ps, with its pressure corrected to DFT's, to 45% of their starting temperature, and then to 300 K in a few ps. VASP, in r²SCAN+rVV10 without spin, then relaxed each glass's atoms and volume at 0 K. Springs kept the hot anions from pairing. So fast a quench leaves more disorder than a real glass has, and the composition may really crystallise or unmix.", "cell": "Number 4 of 6. One cell's values scatter about the glass's.", "atoms_in_the_cell": {"O": 69, "P": 6, "Si": 27}, "structure": {"method": "A learned potential's quench, last relaxed in r²SCAN+rVV10 by our DFT code.", "cubic_cell_side_angstrom": 11.325, "positions_angstrom": {"O": [[1.38, 5.4, 4.41], [7.5, 1.84, 5.34], [11.14, 4.94, 2.05], [10.9, 8.24, 3.81], [4.67, 7.04, 1.46], [9.34, 6.68, 2.34], [3.6, 5.43, 8.35], [8.84, 7.51, 9.55], [9.88, 9.57, 8.26], [6.32, 5.72, 11.17], [5.14, 11.08, 2.34], [9.87, 1.14, 4.48], [3.56, 2.8, 7.95], [6.53, 2.43, 1.79], [9.24, 4.15, 7.33], [5.84, 3.49, 4.17], [8.53, 2.79, 3.02], [1.55, 1.26, 9.68], [0.1, 2.1, 2.52], [1.34, 10.07, 4.28], [10.17, 6.22, 0.1], [7.66, 0.22, 3.36], [3.06, 8.03, 8.1], [0.04, 8.06, 9.81], [9.27, 1.93, 0.82], [0.65, 8.35, 7.21], [2.53, 9.99, 6.36], [5.63, 0.94, 8.6], [0.12, 3.22, 8.63], [5.31, 9.69, 8.21], [7.28, 10.42, 1.07], [5.36, 10.66, 10.53], [7.84, 9.96, 9.86], [1.99, 7.68, 3.17], [2.72, 1.01, 6.55], [0.29, 4.95, 6.61], [2.07, 10.43, 10.96], [0.24, 2.87, 11.28], [7.43, 3.26, 11.09], [1.09, 1.08, 4.8], [10.26, 5.79, 4.73], [6.62, 3.9, 6.64], [2.36, 3.76, 9.99], [4.94, 1.95, 6.07], [7.31, 4.8, 9.01], [5.58, 7.02, 7.89], [8.71, 4.58, 1.3], [2.89, 3.41, 5.6], [11.15, 3.43, 4.72], [10.67, 5.7, 8.92], [3.4, 11.09, 9.0], [2.55, 7.34, 5.71], [5.01, 4.55, 2.03], [0.98, 10.4, 8.77], [2.53, 0.23, 1.88], [5.02, 3.83, 9.93], [4.28, 7.15, 10.21], [7.69, 6.24, 6.87], [6.18, 7.86, 5.63], [3.89, 6.05, 3.85], [6.39, 8.29, 11.23], [8.46, 7.68, 4.53], [4.08, 2.13, 2.68], [0.82, 9.46, 1.77], [0.08, 0.37, 0.66], [6.38, 6.51, 3.37], [7.58, 8.59, 7.54], [3.53, 0.08, 4.31], [6.59, 9.16, 3.33]], "P": [[2.04, 11.14, 9.6], [9.92, 5.48, 1.48], [0.14, 4.86, 5.08], [6.73, 7.44, 7.0], [5.11, 10.95, 8.95], [3.45, 2.35, 6.45]], "Si": [[11.25, 1.87, 4.11], [1.06, 2.83, 9.91], [9.79, 7.11, 3.84], [4.98, 6.02, 2.68], [6.69, 9.86, 11.01], [6.91, 7.82, 4.12], [10.71, 4.46, 7.92], [8.52, 8.94, 8.85], [2.21, 11.22, 5.26], [6.52, 4.32, 10.36], [4.08, 6.95, 8.64], [1.35, 10.81, 1.09], [10.26, 6.85, 9.97], [3.69, 3.96, 9.05], [3.82, 0.55, 2.81], [6.66, 10.59, 2.55], [2.48, 6.63, 4.28], [0.95, 8.92, 3.29], [10.86, 1.86, 1.03], [0.06, 9.07, 8.52], [7.71, 4.68, 7.49], [2.23, 8.49, 6.78], [8.37, 1.53, 3.99], [5.42, 7.03, 0.02], [8.07, 2.96, 1.33], [6.22, 2.78, 5.56], [5.37, 3.1, 2.66]]}}, "density": {"method": "The volume that VASP's r²SCAN+rVV10 gave after the learned potential's quench.", "known_error": "It was 4% from the measured density (root mean square) in 45 oxide glasses and dense films.", "g_per_cm3": 2.34}, "thermal_conductivity": {"method": "Calculated by the harmonic theory of Allen and Feldman, in r²SCAN+rVV10 without spin, by our plane-wave PAW DFT code. That relaxed the cell's atoms again at its volume, to 0.003 eV/Å, and found its force constants by perturbation theory, at 500 eV and Γ. They were interpolated to 4×4×4 wavevectors, with the long-ranged forces of the Born charges. A mode's diffusivity sums its couplings to the others by the heat flux, and we gave that sum's delta function a Gaussian's standard deviation of 1.5 meV, which is four spacings of the lower half of the modes. The modes have Bose–Einstein statistics, and the structure is frozen at every temperature. Anharmonicity, the long free paths of sound waves, any electrons' heat and a film's interfaces are left out.", "known_error": "It usually reads low, and it failed its check on films. For about 55 bulk oxide glasses at room temperature, it gave a median 0.8 of the measured value, and 0.65 to 1.1 for eight in ten. About a quarter of those were measured as diffusivities, which we multiplied by our own heat capacities. For 19 oxide and nitride films the median was 0.8 too, but that range was 0.5 to 1.6, and it predicted the changes between one laboratory's films no better than assuming none. In–Zn and In–Ga–Zn oxides read 0.45 to 0.75, and no oxide of Hf or Zr could be checked. Other temperatures are nearly unchecked, and the cold values can be much lower still, as Si₃N₄'s was at 100 K.", "at_300_k_w_per_m_k": 1.06, "along_x_y_and_z_at_300_k_w_per_m_k": [1.06, 1.03, 1.11], "by_temperature_w_per_m_k": {"100 K": 0.543, "150 K": 0.748, "200 K": 0.888, "250 K": 0.989, "300 K": 1.06, "400 K": 1.17, "500 K": 1.23, "600 K": 1.28}}, "dielectric_response": {"method": "Perturbation theory in r²SCAN+rVV10 by our DFT code, on a shifted 2×2×2 mesh, with the ions' part from the harmonic modes at Γ. One soft mode can dominate that part in a cell.", "known_error": "These weren't themselves checked against measurements. In 356 oxide cells both constants were a median 2% above those of a method in VASP, whose static constant erred by about 25% against measured oxides. That one was 1.6 to 1.8 times too high for five of nine films with much La or Zr, and only 0.4 to 0.6 of the four highest measured constants, those of Nb₂O₅, SrTa₂O₆, LaLuO₃ and a bismuth borate.", "electronic_dielectric_constant": 2.22, "static_dielectric_constant": 4.44, "mean_born_charges_e": {"O": -1.62, "P": 3.61, "Si": 3.34}}, "run_times": ["r²SCAN+rVV10 relaxation, perturbation theory with a field and Allen–Feldman sums in our DFT code (102 atoms): 418 s on 16 vCPUs (AMD EPYC)."]}